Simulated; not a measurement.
{"formula": "Y8Si3PTe3", "space_group": "R-3m", "property": "optical response and colour of a metal", "method": {"name": "r²SCAN+rVV10", "program": "dft", "known_error": "In our tests on 21 metals, its reflectance near 633 nm missed the measured one by 4 percentage points in the median, but by 19 to 28 in copper, TiN and AuAl₂, and in an earlier test by 38 in VN."}, "notes": ["The spectrum is that of independent particles, without local fields or spin–orbit coupling. The free electrons' damping isn't calculated, but taken as 0.1 eV. The transitions between bands are smeared by 0.1 eV, and their lifetimes, which would smooth peaks and dips, are left out.", "A reflectance is a flat surface's at normal incidence, and the colour is that of its mirror reflection in daylight. They and ε are means over polarisations. The film is free-standing and has that mean ε, and the sunlight is AM1.5G. The sphere is far smaller than the wavelength, and a value for a range is a mean over photon energy. The dip is the lowest clear local minimum from 390 to 750 nm, and its place is only rough.", "The lowest plasmon is taken as the first energy at which ε₁ rises through zero with an ε₂ under 2, or under 5 if that zero is sharp. The strongest peak of energy loss can lie far higher. Over 8 eV ε₁ often grazes zero, so the plasmon can be many eV wide, and another zero could have counted. Its energy hasn't been tested against measurement."], "values": {"unscreened_plasma_energy_of_free_electrons_eV": 2.18, "least_unscreened_plasma_energy_over_polarisations_eV": 1.84, "polarisation_of_plasmon_and_onset": "across c", "lowest_plasmon_eV": 15.01, "interband_onset_eV": null, "reflectance_percent": {"450 nm": 35, "550 nm": 33, "633 nm": 41, "650 nm": 41}, "permittivity_at_633_nm": {"ε1": 5.1, "ε2": 13}, "dip_in_reflectance": {"wavelength_nm": 520, "reflectance_percent": 30}, "interband_ε2": {"0.5 eV": 18, "0.75 eV": 10, "1 eV": 7.7, "1.25 eV": 10, "1.5 eV": 12, "2 eV": 12, "3 eV": 8.9, "5 eV": 8.2}, "colour_CIELAB": {"L*": 65, "a*": 9, "b*": 0, "C*": 9}, "sunlight_absorbed_by_an_opaque_piece_percent": 62, "daylight_through_a_10_nm_film_percent": 44, "width_of_hyperbolic_range_eV": 0.0, "absorption_of_a_small_sphere_in_water_um2_per_um3": {"400 to 700 nm": 16, "700 to 1350 nm": 6.1}, "mean_interband_ε2_from_800_to_2500_nm": 10}, "structure": {"cell": {"a": 8.336, "c": 20.939}, "sites": [["Y", "6c", 0, 0, 0.2398], ["Y", "18h", 0.1676, 0.8324, 0.5731], ["Si", "9d", 0.5, 0, 0.5], ["P", "3b", 0, 0, 0.5], ["Te", "9e", 0.5, 0, 0]], "relaxed_in": "r²SCAN+rVV10", "starting_structure": "a calculated one from the Alexandria database"}, "ground_state": {"method": "r²SCAN+rVV10", "program": "dft", "energy_above_hull_meV_per_atom": 93, "magnetic_order": "none"}, "notes_on_the_results": {"notes": ["The free electrons' plasma energy is 2.18 eV (2.3 across c and 1.8 along c). The plasmon is given for light polarised across c, where the crystal conducts best. That polarisation's ε₁ first rises through zero at 0.75 eV, but with an ε₂ of 12 that is too damped to count as a plasmon. The lowest zero that is sharp, or has little loss, is the plasmon at 15.01 eV.", "Up to 8 eV, the mean ε₂ of the transitions between bands has local peaks of 13 at 1.9 eV and 9.6 at 2.8 eV. For light polarised across c, the ε₂ of the transitions between bands is already over 1 at 0.3 eV, the lowest energy that is looked at, so no onset is given. A clear window, in which it stays under 1 just above the plasmon, is looked for only where the plasmon lies under 5 eV.", "Between 0.5 and 5 eV, a small sphere of it in water absorbs with its most prominent peak at 2.24 eV, where its cross-section for each volume is 18 μm² per μm³ and ε is 2.3 + 7.9i for the polarisation that absorbs most. By 5 eV that cross-section has risen further, to 48. The sphere's plasmon needs ε₁ near −3.5 and a small ε₂.", "From 0.58 eV to 0.75 eV, ε₁ is negative for one polarisation and positive for another, and that is the widest of several such stretches. But to count as hyperbolic it has to be larger in size than ε₂ in both, and no such range is 0.05 eV wide. Within that stretch it comes nearest at 0.65 eV, where ε is −5.3 + 13i across c and 3.5 + 9.9i along c."]}, "run_times": {"this_property": ["r²SCAN+rVV10 single point with independent-particle optics (15 atoms, 196 k-points, 233 bands, k·p interpolation between the k-points): 93 s on 16 vCPUs (Intel Xeon)."]}}